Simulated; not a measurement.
{"formula": "BiCu3S3", "space_group": "P2_12_12_1", "property": "the band gap in LAK, TASK, mTASK or HLE17, semilocal stand-ins for a hybrid", "method": {"name": "a meta-GGA made for gaps, starting from the crystal as relaxed in r²SCAN", "program": "VASP 6.6.1", "settings": {"functional": "LAK"}, "run_in": "LAK", "in_general": "Each meta-GGA is self-consistent on the ground state's structure and magnetic order, without spin–orbit coupling. In our tests against measured gaps, mean errors for s–p semiconductors and wide-gap insulators were: TASK +0.1 and −0.5 eV, mTASK +0.4 and +0.5, LAK −0.2 and −2.4, HLE17 −0.3 and −1.7, and r²SCAN −0.6 and −2.5. All were low for oxides with empty d shells, and TASK averaged −0.7 in oxides and fluorides. VASP gives the levels, and our own scripts find the band edges. Any check in GPAW calls Libxc through a wrapper of our own for LAK and HLE17, and makes some of its PAW files afresh."}, "structure": {"cell": {"a": 6.659, "b": 7.73, "c": 10.46}, "sites": [["Bi", "4a", 0.1232, 0.1961, 0.263], ["Cu", "4a", 0.0256, 0.5599, 0.5417], ["Cu", "4a", 0.0645, 0.1734, 0.5962], ["Cu", "4a", 0.1282, 0.3637, 0.9145], ["S", "4a", 0.0932, 0.8088, 0.4271], ["S", "4a", 0.1019, 0.8271, 0.0585], ["S", "4a", 0.118, 0.5514, 0.7491]], "relaxed_in": "r²SCAN", "starting_structure": "a measured one from the Crystallography Open Database"}, "values": {"band_gap_in_LAK_in_eV": 1.11, "excess_of_the_least_direct_gap_over_the_band_gap_in_LAK_in_eV": 0.16}, "notes_on_the_results": {"notes": ["Band gap in LAK, by VASP, on the structure that r²SCAN gave: 1.11 eV, indirect, from Γ to a point near k = (0.5, 0.11, 0.5). The least direct gap is 1.26 eV, at a point near k = (0, 0.18, 0). Here k is in the reciprocal axes of the conventional cell.", "Band gap in r²SCAN itself, by our DFT code in the ground state: 1.00 eV, indirect, from Γ to a point near k = (0.5, 0.12, 0.5)."]}, "run_times": {"this_calculation": ["VASP, LAK ground state and band-edge search (28 atoms, 36 k-points): 52 min on 16 vCPUs (AMD EPYC)."]}}